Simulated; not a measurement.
{"property": "how strain changes a hop's barrier", "host": "bixbyite In2O3", "formula": "In2O3", "defect": "an interstitial Cu", "symbol": "Cu_i", "method": "Plane-wave PAW DFT, in a supercell of 160 sites with one k-point away from Γ, Gaussian smearing of 0.01 eV and no symmetry, at 0 K and without vibrations, dispersion or spin–orbit coupling. The starts are the lowest form and the highest saddle of the lowest path for long-range travel that a search with elastic bands had found in r²SCAN, without strain and with an older build. r²SCAN relaxed the atoms to 0.005 eV/Å without strain, and to 0.01 at each strain of the series. The saddle, to twice those forces, came from a minimum-mode search that tested its curvature and order once but not its ends, and was mostly followed by relaxations across that mode and our own Newton steps along it. HSE06 and PBEsol each moved the atoms again, without strain. Each method has its own lattice and elastic constants, and its cutoff's middle is 570 eV in r²SCAN, 510 eV in HSE06 and 510 eV in PBEsol. Each relaxed cell was searched for lower electronic states. A strained one starts from the unstrained structure and magnetic order, so another form may come lower under strain. Dipoles come from the stress less the perfect supercell's, averaged over the defect's own symmetry. Charged formation energies have Kumagai and Oba's correction, with r²SCAN's static permittivity and its slope in the strain. Their dipoles take the band edge's own slope, in place of the program's estimated offset. A barrier is a plain difference of energies.", "known_error": "This kind missed its check against measurements. The main methods missed five measured migration volumes, all small, by 93% of their mean size on average. Only one was in a host with a gap, germanium, where r²SCAN has the right sign but over twice the size. No saddle's anisotropy was checked. A migration volume can depend on the supercell's size, mostly in oxides and Ge. In r²SCAN a larger supercell changed 13 of 77 migration volumes by over 10% and 0.5 Å³, with a median of 19% among those. Ten of them were among the 32 in oxides, and two among the five in Ge.", "definitions": "Strain and stress are positive in tension. The conventional cell's a lies along x and its b in the plane of x and y, and tensors are listed as xx, yy, zz, yz, xz and xy. The elastic dipole is minus the formation energy's slope in the strain, with the atoms' chemical potentials fixed. The relaxation volume is that energy's slope in the pressure, where 1 Å³ is 6.24 meV/GPa. It's the crystal's change of volume at a fixed number of sites. An atom's listed neighbours are only its nearest, and may leave out bonds that are over about a tenth longer. A charged defect's values depend on where its electrons go, and have the Fermi level tied to the valence band's top unless they name the conduction band. Where a strain splits either edge, dipoles and slopes take its mean. The barrier is the saddle's energy over the lowest form's, which needn't lie beside it, and leaves out the defect's formation. The migration dipole is the saddle's less the mean over the lowest form's orientations, and a positive migration volume means that pressure raises the barrier. Under biaxial strain the crystal is a film on the named plane with a free face, and under uniaxial stress a bar along the named direction with free sides, both by linear elasticity. Slopes are for the printed orientation under each equivalent plane or direction. The series takes at each sign the one that lowers the energy most, as if the defect could turn, and does so for the form and the saddle separately, so it gives the easiest copy of this hop, which needn't be enough for long-range travel. The barrier's slopes hold only while a strain splits the lowest form's orientations by less than kT.", "notes": ["This charge needn't be the stable one at a given Fermi level."], "host_crystal": {"space_group": "Ia-3", "a_b_c_Å": {"r²SCAN": [10.157, 10.157, 10.157], "HSE06": [10.139, 10.139, 10.139], "PBEsol": [10.161, 10.161, 10.161]}, "volume_per_atom_Å3": {"r²SCAN": 13.1, "HSE06": 13.03, "PBEsol": 13.11}, "bulk_modulus_GPa": {"r²SCAN": 169, "HSE06": 171, "PBEsol": 159}, "elastic_constants_in_r²SCAN_GPa": {"C11": 254, "C12": 127, "C44": 65}, "band_gap_eV": {"r²SCAN": 1.67, "HSE06": 2.64, "PBEsol": 1.04}, "gap_under_pressure_meV_per_GPa": {"r²SCAN": 33.7, "HSE06": 37.1, "PBEsol": 33.1}}, "lowest_form": {"charge": 1, "net_spin_μB": 0, "structure_in_r²SCAN": {"point_group_within_0.1_Å": "1", "in_words": "One Cu lies between the sites, with 2 O at 1.86 to 1.89 Å, 1 O at 2.08 Å, 1 In at 2.38 Å and 1 In at 2.58 Å. The host's other largest moves are In by 0.46 Å.", "nearest_atoms_Å": ["Cu 0.00 0.00 0.00", "O 1.57 -0.98 -0.22", "O -1.04 1.52 -0.42", "O -0.45 -0.87 1.83", "In 0.66 0.68 -2.19", "In -2.23 0.56 1.16"]}, "Bader_charges_and_volumes_in_r²SCAN": "Cu +0.63 e and 11.2 Å³; the perfect host's In +1.96 e and 12.3 Å³; the perfect host's O -1.30 e and 13.6 Å³", "elastic_dipole_eV": {"r²SCAN": [11.8, 13.6, 11.5, -2.0, -2.7, -2.0], "HSE06": [11.7, 13.6, 11.3, -2.0, -2.8, -2.4], "PBEsol": [11.1, 12.8, 11.0, -1.9, -2.6, -1.7]}, "relaxation_volume_Å3": {"r²SCAN": 11.7, "HSE06": 11.4, "PBEsol": 11.7}, "relaxation_volume_with_the_Fermi_level_at_the_conduction_band_Å3": {"r²SCAN": 17.1, "HSE06": 17.4, "PBEsol": 17.0}}, "saddle": {"charge": 1, "net_spin_μB": 0, "structure_in_r²SCAN": {"point_group_within_0.1_Å": "2", "in_words": "One Cu lies between the sites, with 2 O at 1.93 Å, 2 O at 2.21 Å and 6 In at 2.55 to 2.78 Å.", "nearest_atoms_Å": ["Cu 0.00 0.00 0.00", "O -1.00 1.18 -1.16", "O 1.00 1.18 1.16", "O 1.42 -1.21 -1.19", "O -1.42 -1.21 1.19", "In 0.00 -2.55 0.00", "In -0.04 -0.28 -2.67", "In 0.04 -0.28 2.67", "In 2.65 -0.28 0.36", "In -2.65 -0.28 -0.36", "In 0.00 2.78 0.00"]}, "Bader_charges_and_volumes_in_r²SCAN": "Cu +0.60 e and 10.4 Å³", "elastic_dipole_eV": {"r²SCAN": [11.2, 12.3, 11.3, 0.0, 2.0, 0.0], "HSE06": [11.0, 12.3, 11.1, 0.0, 2.1, 0.0], "PBEsol": [10.6, 11.8, 10.8, 0.0, 1.9, 0.0]}, "relaxation_volume_Å3": {"r²SCAN": 11.0, "HSE06": 10.7, "PBEsol": 11.1}, "relaxation_volume_with_the_Fermi_level_at_the_conduction_band_Å3": {"r²SCAN": 16.4, "HSE06": 16.7, "PBEsol": 16.4}}, "hop": {"largest_moves_between_its_ends": "Cu by (-1.0, 0.0, 1.5) Å", "barrier_eV": {"r²SCAN": 0.39, "HSE06": 0.27, "PBEsol": 0.36}, "migration_dipole_eV": {"r²SCAN": [-1.1, 0.0, -1.0, 0.0, 2.0, 0.0], "HSE06": [-1.2, 0.1, -1.1, 0.0, 2.1, 0.0], "PBEsol": [-1.1, 0.1, -0.9, 0.0, 1.9, 0.0]}, "migration_volume_Å3": {"r²SCAN": -0.7, "HSE06": -0.7, "PBEsol": -0.6}, "slopes_of_the_barrier": {"meV_per_%_of_biaxial_strain": {"(0 0 1)": {"r²SCAN": 1, "HSE06": 1, "PBEsol": 1}, "(0 1 0)": {"r²SCAN": 22, "HSE06": 24, "PBEsol": 21}, "(1 0 0)": {"r²SCAN": -2, "HSE06": -2, "PBEsol": -3}}, "meV_per_%_of_strain_under_uniaxial_stress": {"[1 1 0], [1 -1 0], [0 1 -1], [0 1 1]": {"r²SCAN": 0, "HSE06": 0, "PBEsol": 0}, "[1 0 -1]": {"r²SCAN": 34, "HSE06": 36, "PBEsol": 33}, "[1 0 1]": {"r²SCAN": -20, "HSE06": -20, "PBEsol": -19}}}, "classical_rates_with_an_assumed_prefactor_of_1e13_per_s": {"at_400_°C": {"log10_of_hops_per_s": {"r²SCAN": 10.1, "HSE06": 11.0, "PBEsol": 10.3}, "factor_at_1_GPa_of_pressure": {"r²SCAN": 1.1, "HSE06": 1.1, "PBEsol": 1.1}, "range_of_the_methods_in_decades": 0.9}}}, "agreement_of_the_methods": "Each of the defect's volumes and slopes has 3 methods. Of the 8 that aren't close to zero, they agree on every sign, and their range is a median 5% of the largest size.", "series_in_r²SCAN": {"hydrostatic_pressure": {"volume_change_%": [-1.5, 0.0, 1.5], "pressure_GPa": [2.63, 0.0, -2.44], "lowest_form": {"mean_distance_from_Cu_to_its_3_nearest_O_Å": [1.938, 1.943, 1.949]}, "saddle": {"mean_distance_from_Cu_to_its_2_nearest_O_Å": [1.927, 1.932, 1.937]}, "barrier_eV": [0.377, 0.386, 0.397]}, "biaxial_strain_on_(0 0 1)_unless_another_is_named": {"strain_%": [-2.0, -1.0, 0.0, 1.0, 2.0], "stress_GPa": [-5.35, -2.6, 0.0, 2.47, 4.81], "volume_change_per_unit_strain": 1.0, "lowest_form": {"plane": ["(0 1 0)", "(0 1 0)", null, "(0 0 1)", "(0 0 1)"], "mean_distance_from_Cu_to_its_3_nearest_O_Å": [1.939, 1.941, 1.943, 1.946, 1.95]}, "saddle": {"plane": ["(0 1 0)", "(0 1 0)", null, "(1 0 0)", "(1 0 0)"], "mean_distance_from_Cu_to_its_2_nearest_O_Å": [1.935, 1.935, 1.932, 1.937, 1.941]}, "barrier_eV": [0.389, 0.389, 0.386, 0.399, 0.407]}, "uniaxial_stress_along_[1 1 0]_unless_another_is_named": {"strain_%": [-1.0, 0.0, 1.0], "stress_GPa": [-1.76, 0.0, 1.7], "volume_change_per_unit_strain": 0.34, "lowest_form": {"direction": ["[1 0 1]", null, "[1 -1 0]"], "mean_distance_from_Cu_to_its_3_nearest_O_Å": [1.945, 1.943, 1.944]}, "saddle": {"direction": ["[1 0 -1]", null, "[1 0 1]"], "mean_distance_from_Cu_to_its_2_nearest_O_Å": [1.932, 1.932, 1.926]}, "barrier_eV": [0.397, 0.386, 0.396]}}, "run_times": ["r²SCAN relaxation and search for lower states of the perfect supercell, in the DFT code (160 atoms): 91 s on 16 vCPUs (AMD EPYC).", "r²SCAN relaxation and search for lower states, in the DFT code (161 atoms): 114 s on 16 vCPUs (AMD EPYC).", "r²SCAN relaxations and searches for lower states under strain of the perfect supercell, in the DFT code, 7 runs (160 atoms): 141 to 301 s each on 16 vCPUs (AMD EPYC).", "r²SCAN relaxations and searches for lower states under strain, in the DFT code (161 atoms): 1,099 s on 16 vCPUs (AMD EPYC).", "r²SCAN saddle search and search for lower states, in the DFT code (161 atoms): 394 s on 16 vCPUs (AMD EPYC).", "r²SCAN saddle searches and searches for lower states under strain, in the DFT code (161 atoms): 917 s on 16 vCPUs (AMD EPYC).", "HSE06 relaxation and search for lower states of the perfect supercell, in the DFT code (160 atoms): 33 s on one H200.", "HSE06 relaxation and search for lower states, in the DFT code (161 atoms): 36 s on one H200.", "HSE06 saddle search and search for lower states, in the DFT code (161 atoms): 36 s on one H200.", "PBEsol relaxation and search for lower states of the perfect supercell, in the DFT code (160 atoms): 94 s on 8 vCPUs (AMD EPYC).", "PBEsol relaxation and search for lower states, in the DFT code (161 atoms): 129 s on 8 vCPUs (AMD EPYC).", "PBEsol saddle search and search for lower states, in the DFT code (161 atoms): 107 s on 8 vCPUs (AMD EPYC)."]}